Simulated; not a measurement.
{"formula": "Ag3RuBr2F6", "space_group": "C2/m", "property": "refractive index and optical absorption", "method": {"name": "r²SCAN by independent particles, moved to HSE06's gap, without excitons, local fields, phonons or spin–orbit coupling", "program": "dft", "known_error": "We have no test on magnets, and in our tests on 54 other crystals with direct gaps over 1.2 eV, it missed the refractive index measured below the gap by 3% on average."}, "notes": ["The onsets share the error of HSE06's gap. In our one test on a magnet of a 4d or 5d metal HSE06's gap was about 2 eV wider than the measured one, and in 44 magnetic insulators of 3d metals it missed by 0.7 eV on average.", "The remaining notes are on the crystal's structure and ground state.", "r²SCAN can choose the wrong magnetic order, or give one to a crystal that really has none."], "caution": "Some of these results are doubtful; see the notes after them.", "values": {"refractive_index_at_long_wavelengths": 2.37, "electronic_permittivity": 5.61, "refractive_index_at_589_nm": 1.8, "refractive_index_at_589_nm_by_polarisation": {"at 16° from a": 1.48, "along b": 1.8, "at 16° from c": 2.06}, "birefringence_at_long_wavelengths": 0.422, "birefringence_at_589_nm": 0.574, "abbe_number": null, "onset_of_direct_absorption_at_1_per_μm_eV": 1.04, "onset_above_band_gap_eV": 0.15, "onset_of_direct_absorption_at_10_per_μm_eV": 1.2, "direct_absorption_at_589_nm_per_μm": 0.13, "efficiency_of_an_ideal_solar_cell_0.5_μm_thick_by_direct_absorption_percent": 24.5}, "structure": {"cell": {"a": 13.509, "b": 6.873, "c": 4.706, "beta": 90.43}, "sites": [["Ag", "2a", 0, 0, 0], ["Ag", "4f", 0.25, 0.25, 0.5], ["Ru", "2d", 0, 0.5, 0.5], ["Br", "4i", 0.1883, 0, 0.1316], ["F", "4i", 0.3857, 0, 0.725], ["F", "8j", 0.0599, 0.3037, 0.721]], "relaxed_in": "r²SCAN", "starting_structure": "a calculated one from the Alexandria database"}, "ground_state": {"method": "r²SCAN", "program": "dft", "energy_above_hull_meV_per_atom": 0, "magnetic_order": "antiferromagnetic"}, "notes_on_the_results": {"notes": ["Every transition is moved up by 0.56 eV, which makes the least direct gap 1.00 eV, as in HSE06. The band gap in HSE06 is 0.90 eV, and without phonons nothing is absorbed between the two.", "The transition across r²SCAN's least direct gap is weak: its Kane energy 2|p|²/m is 0.06 eV, as a mean over polarisations. That is summed over the 2 transitions within about 0.03 eV of the lowest. No transition at that point up to 3.0 eV higher has a mean Kane energy of 1 eV.", "Some polarisation reaches 1 per μm at 1.03 eV, and at 1.16 eV all of them do, a spread of 0.13 eV. The first polarisation lies at 5° from a and the last at 3° from c, 82° apart.", "Up to 8 eV, the mean ε₂, smoothed by 0.1 eV, has peaks of 7.7 at 1.4 eV, 1.4 at 2.5 eV, 0.88 at 3.5 eV and 3.2 at 5.5 eV.", "Light of 589 nm lies above the direct gap, so the index there is the real part of a complex one, which we haven't tested and which can change fast with the wavelength. The mean index rises by 0.2786 from 656 to 486 nm, for an Abbe number of 2.9, which doesn't count, since the crystal absorbs at or near those wavelengths.", "Sunlight (AM1.5G) offers 52.1 mA/cm² above the band gap of 0.90 eV, of which a film 500 nm thick on a mirror, with no reflection at its front, absorbs 43.9 by direct transitions. With only the radiative loss of a perfect absorber with that gap, a film's efficiency would be 24.5%. That is as uncertain as the absorption near the edge.", "The shift exceeds the gap that it corrects, so the strength of the absorption near the edge is uncertain. Where that absorption is strong, the index is uncertain too, even at long wavelengths. In a magnet one shift for all transitions is crude, and those within an ion's own shell, which colour many such crystals, are missing.", "The remaining notes are on the crystal's structure and ground state.", "Without a U, the gap in r²SCAN of a compound with moments on an open d shell can be several times too narrow.", "The ground state leaves out spin–orbit coupling, which is strong on Ru, and can change or remove the moments, and with them the order and any gap."]}, "run_times": {"this_property": ["HSE06 single point with band energies (24 atoms, 3×3×3 k-mesh, bands at 7 k-points, spin-polarised): 77 s on 16 vCPUs (AMD EPYC).", "PBEsol+U single point (24 atoms, 12 k-points, spin-polarised): 36 s on 4 vCPUs (Intel Xeon).", "HSE06 single point (24 atoms, 3×3×3 k-mesh, spin-polarised): 53 s on 16 vCPUs (AMD EPYC).", "r²SCAN single point with independent-particle optics (24 atoms, 96 k-points, 48-point k-mesh for the optics, 226 bands, k·p interpolation between the k-points, spin-polarised): 65 s on 16 vCPUs (AMD EPYC).", "r²SCAN single point with independent-particle optics (24 atoms, 96 k-points, 1 k-point for the optics, 39 empty bands, spin-polarised): 58 s on 16 vCPUs (Intel Xeon).", "Together these used 70 vCPU-minutes."]}}